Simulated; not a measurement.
{"formula": "EuCu2Sn2", "space_group": "C2/m", "property": "relaxed structure and formation energy", "method": {"name": "r²SCAN", "program": "dft", "known_error": "On alloys and other crystals with few anions or none in our tests, it missed measured formation enthalpies by 0.05 eV per atom and volumes by 1.5% on average. Its competing phases and elements may have used any of our builds. Put on one zero, their energies agreed within 0.13 meV per atom in nine of ten, but about one magnetic run in fifty ended in another state."}, "notes": ["A learned potential took the relaxation's first steps, and DFT finished it. No distortion of lower symmetry was looked for, except any that an order of spins or orbitals brings, so the crystal may be unstable against one.", "The values with spin–orbit coupling rest on a further run, with no atom moved and the spins started along c. All the others leave it out.", "The hull is built from a list of measured and predicted phases of these elements, in the same method. Most of those were relaxed by a learned potential and then loosely by DFT, which in a few left the potential's cell as it was.", "In our tests the cohesive energies of 22 transition metals missed by 0.4 eV per atom on average, and a compound carries its elements' errors in proportion.", "The states at the Fermi level are averaged over about 0.1 eV.", "So a metal's formation energy can be about 0.1 eV too high for each Sn atom, as our fit to measured intermetallics also finds, with a wide scatter. That changes its energy above the hull only where elemental Sn is a competing phase.", "r²SCAN can choose the wrong magnetic order in a metal."], "caution": "Some of these results are doubtful; see the notes after them.", "values": {"formation_energy_eV_per_atom": -0.397, "energy_above_hull_meV_per_atom": 0, "cohesive_energy_eV_per_atom": 3.7, "band_gap_eV": 0.0, "states_at_fermi_level_per_eV_per_atom": 0.6, "unenhanced_sommerfeld_coefficient_mJ_per_K2_per_mol_of_atoms": 1.4, "density_g_per_cm3": 7.97, "volume_Å3_per_atom": 21.52, "magnetic_order": "antiferromagnetic", "kind_of_order_is_decided_in_this_method": true, "net_moment_μB_per_formula_unit": 0.0, "formation_energy_with_spin_orbit_eV_per_atom": -0.4, "band_gap_with_spin_orbit_eV": 0.0, "states_at_fermi_level_with_spin_orbit_per_eV_per_atom": 0.81, "dimensions_of_bonding": 3, "is_polar": false, "nearest_neighbours_Å": {"Cu–Cu": 2.58, "Cu–Sn": 2.59, "Eu–Cu": 3.15}, "neighbours": {"Eu": "6 Cu (2 at 3.15 and 4 at 3.35 Å) and 8 Sn (4 at 3.41 and 4 at 3.66 Å) [2 more Sn at 3.84 Å]", "Cu": "2 Cu at 2.58 Å, 4 Sn (1 at 2.59, 1 at 2.63 and 2 at 2.64 Å) and 3 Eu (1 at 3.15 and 2 at 3.35 Å)", "Sn": "4 Cu (1 at 2.59, 1 at 2.63 and 2 at 2.64 Å), 1 Sn at 3.00 Å and 4 Eu (2 at 3.41 and 2 at 3.66 Å) [2 more Sn at 3.46 Å]"}, "lowest_mixture_of_other_formulas": [{"formula": "EuCuSn2", "space_group": "Cmcm", "share_of_atoms": 0.8, "formation_energy_eV_per_atom": -0.486, "structure_is_from": "the Materials Project"}, {"formula": "Cu", "share_of_atoms": 0.2}], "energy_above_that_mixture_meV_per_atom": -8}, "structure": {"cell": {"a": 11.139, "b": 4.3, "c": 4.76, "beta": 109.25}, "sites": [["Eu", "2a", 0, 0, 0], ["Cu", "4i", 0.2567, 0, 0.8559], ["Sn", "4i", 0.3587, 0, 0.4302]], "relaxed_in": "r²SCAN", "before_relaxation": {"source": "a calculated one from the Materials Project", "space_group": "C2/m", "cell": {"a": 11.174, "b": 4.29, "c": 4.757, "beta": 108.69}, "sites": [["Eu", "2a", 0, 0, 0], ["Cu", "4i", 0.2579, 0, 0.8559], ["Sn", "4i", 0.359, 0, 0.4281]]}}, "notes_on_the_results": {"notes": ["The formation energy is relative to distorted bcc Eu (antiferromagnetic in r²SCAN), fcc Cu and grey Sn.", "Learned potentials relaxed some other structures of this formula and put them higher, and DFT didn't calculate them, so one may still be lower. The nearest are in space groups P4/nmm and I4/mmm, and are estimated to lie about 15 and 35 meV per atom higher.", "The relaxed crystal is itself among the listed phases, one from the Materials Project, and the Materials Project or the COD lists a sample in its space group.", "Spin–orbit coupling's change in the states at the Fermi level is so large that it may come from a sharp peak in the density of states, and is then unreliable."]}, "run_times": {"relaxation_and_ground_state": ["r²SCAN single point, 5 runs (5 atoms, spin-polarised): from 8 s (100 k-points) to 15 s (480 k-points, light settings) on 4 vCPUs (AMD EPYC), summing to 68 s.", "r²SCAN single point, 8 runs (spin-polarised): from 13 s (5 atoms, 900 k-points) to 26 s (10 atoms, 450 k-points) on 16 vCPUs (AMD EPYC), summing to 2.4 min.", "r²SCAN relaxation, 4 runs (spin-polarised): from 14 s (5 atoms, 360 k-points, 6 steps) to 36 s (10 atoms, 450 k-points, 4 steps) on 16 vCPUs (AMD EPYC), summing to 92 s.", "r²SCAN single point with band energies (10 atoms, 450 k-points, bands at 264 k-points, spin-polarised): 31 s on 16 vCPUs (AMD EPYC).", "r²SCAN single point with density of states (10 atoms, 98 k-points, 784-point k-mesh for the density of states, spin-polarised): 16 s on 16 vCPUs (AMD EPYC).", "r²SCAN+SOC single point with density of states (10 atoms, 98 k-points, 784-point k-mesh for the density of states): 4.8 min on 16 vCPUs (AMD EPYC).", "Together these used 2.6 vCPU-hours."]}}